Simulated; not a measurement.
{"formula": "AgAuZn4", "space_group": "C2/m", "property": "plasma frequency and Fermi velocity", "method": {"name": "r²SCAN", "program": "The DFT code and BoltzTraP2 26.3.1", "known_error": "In our tests on 28 metals, its plasma frequencies missed the measured ones by 13% in the median and were mostly too high, most of all in the magnets Fe and FeSn, at 1.7 and 2.6 times the measured."}, "notes": ["BoltzTraP2 interpolated the bands from 1234 irreducible k-points. The sums over the Fermi surface are at 300 K, without spin–orbit coupling. The plasma frequency is Drude's, unscreened. All electrons are taken to have one mean free path λ, which isn't calculated. Correlations that make electrons heavier are left out."], "structure": {"cell": {"a": 4.561, "b": 8.645, "c": 4.591, "beta": 94.33}, "sites": [["Ag", "2a", 0, 0, 0], ["Au", "2d", 0, 0.5, 0.5], ["Zn", "4g", 0, 0.329, 0], ["Zn", "4h", 0, 0.1709, 0.5]], "relaxed_in": "r²SCAN", "starting_structure": "a calculated one from the Alexandria database"}, "values": {"plasma_frequency_eV": 7.97, "rms_fermi_velocity_1e5_m_per_s": 13.1, "resistivity_times_mean_free_path_1e-16_ohm_m2": 10.7, "lowest_plasma_frequency_eV": 6.72, "highest_plasma_frequency_eV": 8.69, "resistivity_times_mean_free_path_along_best_axis_1e-16_ohm_m2": 9.11, "resistivity_times_mean_free_path_along_worst_axis_1e-16_ohm_m2": 14.6}, "ground_state": {"method": "r²SCAN", "program": "dft", "energy_above_hull_meV_per_atom": 40, "magnetic_order": "none"}, "notes_on_the_results": {"notes": ["The plasma frequency is 8.69 eV at 15° from [10−1], 8.35 at 16° from [101] and 6.72 along b, with a root mean square of 7.97. On their own k-mesh, these sums have 0.21 states per eV and atom at the Fermi level.", "The resistivity times λ is 9.11 × 10⁻¹⁶ Ω m² at 20° from c, 9.75 at 20° from the normal to the bc plane and 14.6 along b, with a harmonic mean of 10.7.", "The remaining notes are on the crystal's structure and ground state.", "The crystal's relaxation began in space group P-1 with 6 atoms in the primitive cell, and ended within 0.03 Å of the higher symmetry of space group C2/m."]}, "run_times": {"this_property": ["r²SCAN single point with band energies, 4 runs (6 atoms, 560 k-points): from 7 s to 13 s (both of those: bands at 617 k-points) on 16 vCPUs (AMD EPYC), summing to 43 s.", "BoltzTraP2, band interpolation and Boltzmann transport, 2 runs (6 atoms, 4 bands): 9 s (452 irreducible k-points) and 11 s (1,234 irreducible k-points) on 4 vCPUs (AMD EPYC).", "Together these used 13 vCPU-minutes."]}}